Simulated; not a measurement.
{"formula": "Ag2AlSnTe4", "space_group": "I-4", "property": "relaxed structure and formation energy", "method": {"name": "r²SCAN+rVV10", "program": "dft"}, "notes": ["A learned potential took the relaxation's first steps, and DFT finished it. No distortion of lower symmetry was looked for, except any that an order of spins or orbitals brings, so the crystal may be unstable against one.", "The values with spin–orbit coupling rest on a further run, with no atom moved and the spins started along c. All the others leave it out.", "The hull is built from a list of measured and predicted phases of these elements, in the same method. Most of those were relaxed by a learned potential and then loosely by DFT, which in a few left the potential's cell as it was.", "In our tests the cohesive energies of 22 transition metals missed by 0.4 eV per atom on average, and a compound carries its elements' errors in proportion.", "The states at the Fermi level are averaged over about 0.1 eV.", "A label such as Ag1 counts that element's sites, in the structure's order.", "The formation energy is relative to fcc Ag, fcc Al, grey Sn and trigonal Te.", "Our list of phases has no other structure of this formula, so none was compared."], "caution": "Some of these results are doubtful; see the notes after them.", "values": {"formation_energy_eV_per_atom": -0.207, "energy_above_hull_meV_per_atom": 96, "cohesive_energy_eV_per_atom": 3.15, "band_gap_eV": 0.0, "states_at_fermi_level_per_eV_per_atom": 0.56, "unenhanced_sommerfeld_coefficient_mJ_per_K2_per_mol_of_atoms": 1.31, "density_g_per_cm3": 5.5, "volume_Å3_per_atom": 32.89, "magnetic_order": "ferromagnetic", "kind_of_order_is_decided_in_this_method": false, "net_moment_μB_per_formula_unit": 0.25, "formation_energy_with_spin_orbit_eV_per_atom": -0.2, "band_gap_with_spin_orbit_eV": 0.0, "dimensions_of_bonding": 3, "is_polar": false, "nearest_neighbours_Å": {"Al–Te": 2.63, "Ag–Te": 2.76, "Sn–Te": 2.93}, "neighbours": {"Ag1": "4 Te at 2.79 Å [AgTe₄ tetrahedron, angles 106 to 117°]", "Ag2": "4 Te at 2.76 Å [AgTe₄ tetrahedron, angles 104 to 112°]", "Al": "4 Te at 2.63 Å [AlTe₄ tetrahedron]", "Sn": "4 Te at 2.93 Å [SnTe₄ tetrahedron]", "Te": "1 Al at 2.63 Å, 2 Ag at 2.76 and 2.79 Å and 1 Sn at 2.93 Å"}, "lowest_mixture_of_other_formulas": [{"formula": "AgAlTe2", "space_group": "I-42d", "share_of_atoms": 0.5, "formation_energy_eV_per_atom": -0.398, "structure_is_from": "the Materials Project"}, {"formula": "AgSnTe2", "space_group": "R-3m", "share_of_atoms": 0.5, "formation_energy_eV_per_atom": -0.208, "structure_is_by_analogy": true}], "energy_above_that_mixture_meV_per_atom": 96}, "structure": {"cell": {"a": 6.441, "c": 12.686}, "sites": [["Ag", "2a", 0, 0, 0], ["Ag", "2c", 0, 0.5, 0.25], ["Al", "2b", 0, 0, 0.5], ["Sn", "2d", 0, 0.5, 0.75], ["Te", "8g", 0.2272, 0.2512, 0.3843]], "relaxed_in": "r²SCAN+rVV10", "before_relaxation": {"source": "a calculated one from the Alexandria database", "space_group": "I-4", "cell": {"a": 6.523, "c": 12.9}, "sites": [["Ag", "2a", 0, 0, 0], ["Ag", "2c", 0, 0.5, 0.25], ["Al", "2b", 0, 0, 0.5], ["Sn", "2d", 0, 0.5, 0.75], ["Te", "8g", 0.2265, 0.2511, 0.3845]]}}, "notes_on_the_results": {"notes": ["Through its 4 Te, each Ag shares corners with 4 Ag (Ag–Te–Ag 109°), 4 Al and 4 Sn. Through its 4 Te, Al shares corners with 8 Ag and 4 Sn. Through its 4 Te, Sn shares corners with 8 Ag and 4 Al.", "The magnetic order is undecided, since no order with opposed spins was tried. DFT often gives a metal weak moments that the real one lacks, so this one's may not be real.", "Its states at the Fermi level have no value with spin–orbit coupling, since the ground state and the further runs with it and without it don't all have the same net moment, which may or may not be the coupling's doing."], "on_the_method": {"known_error": "On compounds with a large volume per atom in our tests, it missed measured formation enthalpies by 0.06 eV per atom and volumes by 1.7% on average. Its competing phases and elements may have used any of our builds. Put on one zero, their energies agreed within 0.13 meV per atom in nine of ten, but about one magnetic run in fifty ended in another state."}}, "run_times": {"relaxation_and_ground_state": ["The learned potential PET-MAD, first guess at the structure, which DFT may not use (8 atoms): 16 s on 4 vCPUs (AMD EPYC).", "r²SCAN+rVV10 single point, 4 runs (8 atoms): from 12 s (128 k-points, light settings) to 23 s (128 k-points, spin-polarised, light settings) on 4 vCPUs (AMD EPYC), summing to 68 s.", "r²SCAN+rVV10 single point, 2 runs (8 atoms, 432 k-points): 12 s and 25 s (spin-polarised) on 16 vCPUs (AMD EPYC).", "r²SCAN+rVV10 relaxation (8 atoms, 128 k-points, spin-polarised, 4 steps): 15 s on 16 vCPUs (AMD EPYC).", "r²SCAN+rVV10 single point with band energies, 3 runs (8 atoms, 432 k-points, spin-polarised): from 28 s (bands at 39 k-points) to 40 s (bands at 126 k-points) on 16 vCPUs (AMD EPYC), summing to 1.7 min.", "r²SCAN+rVV10 single point with density of states, 2 runs (8 atoms, 75 k-points, 600-point k-mesh for the density of states, spin-polarised): 18 to 19 s each on 16 vCPUs (AMD EPYC).", "r²SCAN+rVV10+SOC single point with density of states (8 atoms, 75 k-points, 600-point k-mesh for the density of states): 42 s on 16 vCPUs (AMD EPYC).", "Together these used 68 vCPU-minutes."]}}